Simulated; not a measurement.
{"formula": "Sc2Mg2Ag2AuTl", "space_group": "P-4m2", "property": "Mössbauer parameters", "of": {"nucleus": "197Au"}, "method": {"name": "r²SCAN", "program": "dft", "known_error": "Those of linear gold(I) were 11 to 38% too small, and those of square-planar gold(III) up to 1.9 mm/s off, most of all where the measured one is near zero."}, "notes": ["Spin–orbit coupling is left out, which can move the gradients at and beside Au and Tl. In our tests it moved some heavy elements' by next to nothing, and Bi's in Bi₂Se₃ by over half.", "The line was fitted to shifts from −1.47 to +2.45 mm/s, so one outside that range may be further off."], "values": {"sites": {"Au": {"isomer_shift_mm_per_s": null, "quadrupole_splitting_mm_per_s": -0.09, "Vzz_1e21_V_per_m2": -0.81, "asymmetry": 0, "Vzz_axis": "along c"}}}, "structure": {"cell": {"a": 4.779, "c": 6.844}, "sites": [["Sc", "2g", 0, 0.5, 0.2367], ["Mg", "2g", 0, 0.5, 0.7629], ["Ag", "1a", 0, 0, 0], ["Ag", "1c", 0.5, 0.5, 0.5], ["Au", "1b", 0.5, 0.5, 0], ["Tl", "1d", 0, 0, 0.5]], "relaxed_in": "r²SCAN", "starting_structure": "a calculated one from the Open Quantum Materials Database"}, "ground_state": {"method": "r²SCAN", "program": "dft", "energy_above_hull_meV_per_atom": 2, "magnetic_order": "none"}, "notes_on_the_results": {"notes": ["The parameters are for atoms at rest. Velocities are for the γ ray of 77.3 keV. The splitting has the sign of eQVzz, for the ground level's tabulated quadrupole moment Q of +547 mb (Stone, IAEA, INDC(NDS)-0833, 2021).", "At Au the isomer shift comes out as +5.13 mm/s.", "By Löwdin's projections in the DFT code, Au's d orbitals hold 9.67 electrons, and dxy + dx²−y² − (dxz + dyz)/2 − dz² is 0.00, with z along the axis of Vzz. These counts move charge from anions to cations, so they compare only between sites with like neighbours, and to about 0.03 electron. A positive imbalance makes Vzz more positive, but uneven p orbitals, which aren't counted, often outweigh it.", "The isomer shift is against a source in Pt, from the density at the nucleus by a straight line that is fitted to the measured shifts of 12 sites. It misses those by nearly a fifth of their range, so the shift isn't given as a value."]}, "run_times": {"this_property": ["r²SCAN single point with electric field gradients (8 atoms, 2,592 k-points): 1.7 min on 4 vCPUs (Intel Xeon).", "r²SCAN single point with electric field gradients on a coarser k-mesh as a check (8 atoms, 1,210 k-points): 1.7 min on 4 vCPUs (Intel Xeon).", "r²SCAN single point (8 atoms, 576 k-points): 55 s on 4 vCPUs (Intel Xeon).", "Together these used 17 vCPU-minutes."]}}